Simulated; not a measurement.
{"formula": "Ta5Nb4V", "space_group": "P4/mmm", "property": "electric field gradients and quadrupole couplings", "method": {"name": "r²SCAN", "program": "dft", "known_error": "In our tests on 74 crystals, none a known magnet or with a U, 83 quadrupole couplings lay typically 10% from the measured ones, but small ones can be far off, and in four salts with nearly degenerate d orbitals Fe's Mössbauer splittings were mostly 1.6 to 3 times too large."}, "notes": ["Spin–orbit coupling is left out, which can move the gradients at and beside Ta. In our tests it moved some heavy elements' by next to nothing, and Bi's in Bi₂Se₃ by over half.", "The gradients are those of the magnetic state, whose order, uneven filling of the orbitals or slight distortion can give a site a gradient or an asymmetry that the structure's symmetry forbids. An NQR line leaves out the hyperfine field of that order, which would split it.", "The remaining notes are on the crystal's structure and ground state.", "r²SCAN can give a metal moments that are too large, or that the real one lacks, and can choose the wrong order."], "caution": "Some of these results are doubtful; see the notes after them.", "values": {"sites": null}, "structure": {"cell": {"a": 3.292, "c": 16.325}, "sites": [["Ta", "1a", 0, 0, 0], ["Ta", "2g", 0, 0, 0.2039], ["Ta", "2g", 0, 0, 0.4058], ["Nb", "2h", 0.5, 0.5, 0.1017], ["Nb", "2h", 0.5, 0.5, 0.3047], ["V", "1d", 0.5, 0.5, 0.5]], "relaxed_in": "r²SCAN", "starting_structure": "a calculated one from the Alexandria database"}, "ground_state": {"method": "r²SCAN", "program": "dft", "energy_above_hull_meV_per_atom": 32, "magnetic_order": "antiferromagnetic"}, "notes_on_the_results": {"notes": ["The gradients are for atoms at rest. Vzz is the tensor's principal value of largest size, in 10²¹ V/m², and η its asymmetry. C_Q is the size of eQVzz/h, for ⁹³Nb, which has spin 9/2 and Q = −320 mb (Stone, IAEA, INDC(NDS)-0833, 2021). A site's number counts its element's sites in the structure's order. None is given as a value, since a gradient at Nb didn't settle.", "The gradient at Nb1 didn't settle, since its Vzz of about −0.10 changes by 0.16 on a coarser mesh of k-points.", "At Nb2, Vzz = −0.75 along c (towards a neighbouring V) and η = 0, so ⁹³Nb has C_Q = 5.80 MHz and its highest NQR line at 0.966 MHz.", "By Löwdin's projections, Nb2's d orbitals hold 4.45 electrons, and dxy + dx²−y² − (dxz + dyz)/2 − dz² is +0.02, with z along the axis of Vzz. These counts move charge from anions to cations, so they compare only between sites with like neighbours, and to about 0.03 electron. A positive imbalance makes Vzz more positive, but uneven p orbitals, which aren't counted, often outweigh it.", "Vzz at other sites: Ta1 +0.95, Ta2 +1.27, Ta3 −1.58, V −0.71.", "At another element's site that isn't called unsure, a coarser mesh of k-points may change the gradient by up to a quarter, or by 0.04 × 10²¹ V/m² where it is small."]}, "run_times": {"this_property": ["r²SCAN single point with electric field gradients, 2 runs (20 atoms, spin-polarised): 42 s (256 k-points) and 58 s (675 k-points) on 16 vCPUs (AMD EPYC).", "r²SCAN single point (20 atoms, 256 k-points, spin-polarised): 48 s on 16 vCPUs (AMD EPYC).", "Together these used 39 vCPU-minutes."]}}